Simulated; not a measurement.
{"material": "amorphous SiO₂/largely crystalline HfO₂ with an oxide layer of 50% Al and 50% La", "family": "dipole layers between amorphous silica and largely crystalline hafnia", "design": {"dopant": "Al", "codopant": "La", "share": 50}, "added_cations_1e14_per_cm2": {"Al": 3.63, "La": 3.63}, "method": "Learned potentials made this structure. NEP89 quenched the two films, and PET-MAD relaxed them, and then, with every mass set to 25 u, melted the middle of the stack at 5000 K, held it at 3200 K for 4.5 ps, cooled it to 1400 K in 9 ps and then to 100 K, and relaxed it. r²SCAN at 500 eV (PAW, Γ point, dipole correction) then relaxed it for up to 12 steps, towards 0.12 eV/Å. Atoms tagged 0 stayed where the potentials put them, and those tagged 2 moved as one body. The undoped stacks' and crystalline oxides' values were calculated beforehand in the DFT code, with the same PAW files. A threshold shift is the vacuum step of a blank, which is the same stack with a layer of HfO₂, less this stack's.", "check_against_measurements": "This method missed its check: for six elements, differences between mean shifts were 0.32 V off, where 0.25 was allowed and predicting no change gives 0.44. That supports a large change's direction, and not its size. The other quantities are unchecked. Measured with Al alone, in other stacks: +40 mV for each 10¹⁴/cm² (Suarez-Segovia et al., IEEE Electron Device Letters), and +0.12 V for 0.56 nm of its oxide (Zheng et al., IEEE Transactions on Electron Devices, 2022).", "limits": "There is no silicon channel, gate metal or fixed charge, and the layer was put at the interface by hand. The potentials have no explicit long-range electrostatics. PET-MAD's energies favour large dipoles more than r²SCAN's do, so it probably exaggerates differences between layers. The slab's free faces can set its gap. The melt's height is fixed by an assumed volume for each oxide, which the added thickness mostly repeats.", "note": "This is one small glass. Its step scatters from glass to glass by 0.6 to 1.2 V, depending on the layer, so only the mean of many is a prediction. A state's shares are as the DFT code divides it among the atoms, and another division would give other shares.", "zero_of_the_shifts": "The blank only adds HfO₂ to HfO₂, which should shift nothing, yet its vacuum step lies 0.26 ± 0.05 V from that of the stack with no layer, for an unknown cause. So the zero of these shifts is unsure by about that much, and those from the blank were mostly more negative than the measured ones.", "threshold_shift_of_all_cells_V": {"mean": -0.405, "standard_error": 0.08, "cells": 128, "mean_from_the_stack_with_no_layer": -0.14}, "r2SCAN": {"vacuum_step_hafnia_less_silica_eV": 0.649, "slab_gap_eV": 3.976, "highest_filled_state_shares": {"Si": 0.0, "O": 0.94, "Hf": 0.06, "La": 0.0, "Al": 0.0}, "lowest_empty_state_shares": {"Si": 0.03, "O": 0.37, "Hf": 0.17, "La": 0.43, "Al": 0.01}, "threshold_shift_V": -1.045, "largest_force_left_eV_per_angstrom": 0.124, "dopants": {"Al": {"effective_coordination_number": 4.22, "oxygen_bond_angstrom": 1.782, "share_of_its_oxygens_on_Si": 0.67, "share_of_its_oxygens_on_Hf": 0.27}, "La": {"effective_coordination_number": 5.52, "oxygen_bond_angstrom": 2.435, "share_of_its_oxygens_on_Si": 0.47, "share_of_its_oxygens_on_Hf": 0.53}}, "Si_O_Si_bridges": 39, "oxygens_on_one_Si": 18, "O_O_bonds": 0}, "structure_from_the_learned_potentials": {"cell_angstrom": [10.5, 10.5, 30.0], "elements": "Si O O Si Si Si Si O O Si Si O Si O O O O O O Si O O Si O O O O Si O Si O Si O O O O O O Si O O O Si O Si O Si Si O Si O Si Si O O Si O O O O O O O Si O Si O O O O O O O O O O Hf O O O O O O Hf Hf O Hf Hf Hf Hf O Hf O O Hf Hf Hf O O O O O O Hf Hf O O O O O O O Hf O O Hf O O O O O Hf O Hf O O O O O O O Hf O Hf O Hf Hf O O O Hf O Hf Hf La La O Al Al O O O Al Al O O O O La O O La O O", "tags": "11100111110010101000110110011010100010101011100001110010100110110111010111121121121111111211121121112122112111212211122121112212122112112111221111111111111111111111", "positions_angstrom": [[0.109, 10.426, 13.444], [2.746, 5.817, 9.911], [3.538, 7.882, 11.286], [3.596, 3.694, 6.595], [5.059, 10.08, 8.415], [6.376, 2.799, 12.114], [1.223, 5.377, 12.836], [0.28, 9.396, 12.213], [4.47, 0.261, 14.324], [2.194, 7.125, 10.746], [6.963, 6.134, 8.182], [6.933, 4.547, 8.473], [10.376, 9.064, 10.683], [4.485, 0.013, 5.204], [5.936, 1.316, 12.392], [4.47, 0.942, 7.718], [3.0, 2.46, 13.331], [0.477, 1.61, 7.862], [4.698, 9.013, 7.267], [1.615, 8.083, 7.054], [7.79, 3.152, 12.845], [10.269, 5.864, 9.332], [4.222, 6.594, 6.548], [9.024, 3.696, 10.068], [6.488, 3.096, 10.531], [10.227, 4.294, 7.204], [6.672, 10.283, 8.581], [4.058, 9.457, 11.271], [5.22, 3.866, 12.683], [5.058, 1.201, 6.201], [0.378, 5.458, 14.183], [3.952, 9.093, 5.803], [10.143, 10.357, 9.723], [4.401, 7.62, 5.267], [2.312, 8.982, 5.844], [0.42, 6.954, 6.981], [1.404, 6.802, 12.129], [8.428, 6.353, 7.48], [2.962, 4.229, 9.441], [5.656, 6.439, 7.29], [1.134, 8.158, 10.082], [4.059, 3.789, 8.142], [3.618, 3.644, 12.427], [2.808, 4.941, 13.028], [7.58, 3.394, 9.398], [4.502, 2.638, 5.751], [7.608, 0.792, 7.682], [0.862, 3.185, 7.679], [8.03, 2.126, 8.554], [7.871, 7.113, 10.979], [8.799, 7.454, 15.127], [9.884, 4.918, 10.598], [9.959, 5.845, 7.72], [2.048, 3.235, 6.578], [8.924, 8.314, 10.752], [10.395, 0.1, 8.115], [7.005, 6.915, 9.613], [1.39, 3.783, 9.105], [3.802, 5.15, 5.946], [4.305, 9.771, 9.743], [5.358, 9.34, 12.19], [8.996, 0.065, 7.253], [9.521, 2.629, 15.136], [4.266, 10.016, 15.8], [0.916, 9.347, 7.854], [8.533, 3.417, 16.137], [3.434, 3.491, 10.812], [6.898, 7.011, 12.252], [6.688, 1.162, 6.366], [0.497, 4.457, 11.688], [2.917, 7.122, 7.462], [8.843, 5.844, 11.455], [4.513, 7.932, 18.626], [0.915, 1.12, 19.998], [8.842, 5.002, 16.093], [6.756, 0.306, 24.796], [10.312, 6.47, 15.995], [5.659, 10.13, 16.573], [8.686, 6.083, 23.156], [1.366, 3.878, 20.18], [4.693, 0.939, 18.728], [9.95, 4.042, 22.414], [7.578, 0.546, 18.511], [4.713, 3.116, 18.892], [7.896, 4.052, 19.206], [9.114, 2.435, 20.058], [9.554, 0.91, 18.702], [2.667, 8.308, 19.762], [0.135, 2.458, 21.392], [5.283, 5.883, 23.665], [7.192, 5.993, 19.191], [5.645, 2.272, 21.888], [1.309, 7.809, 16.004], [3.596, 9.474, 23.624], [8.667, 8.07, 18.961], [10.328, 5.999, 21.828], [7.622, 7.661, 22.449], [3.097, 10.237, 20.535], [3.906, 2.39, 20.72], [1.087, 4.907, 16.86], [6.668, 4.884, 24.639], [0.719, 1.19, 17.345], [0.388, 7.584, 22.92], [5.516, 9.925, 23.605], [0.941, 9.81, 16.369], [7.56, 0.549, 14.419], [7.43, 2.749, 22.706], [6.726, 8.479, 20.125], [4.265, 4.927, 19.849], [3.792, 7.558, 21.323], [2.008, 2.546, 22.54], [6.111, 4.023, 17.735], [2.76, 0.618, 22.368], [6.081, 7.953, 23.776], [9.034, 7.509, 20.998], [6.05, 9.892, 18.567], [3.934, 4.304, 16.043], [6.401, 0.338, 21.988], [4.642, 4.17, 22.642], [9.46, 9.751, 19.91], [3.529, 6.614, 24.167], [2.961, 4.143, 21.509], [1.94, 9.43, 18.204], [7.975, 9.241, 15.651], [8.564, 9.34, 23.067], [9.908, 0.874, 22.511], [0.974, 7.927, 20.618], [8.92, 2.47, 24.745], [9.574, 5.11, 19.953], [1.856, 5.709, 22.133], [4.476, 1.36, 23.192], [5.508, 6.705, 20.007], [9.965, 6.799, 17.997], [8.198, 0.998, 23.626], [2.972, 10.458, 11.847], [10.22, 9.283, 21.798], [8.322, 4.125, 23.84], [8.757, 2.948, 17.666], [9.915, 9.812, 14.797], [6.213, 6.24, 21.865], [2.479, 7.741, 22.923], [1.474, 9.673, 22.672], [2.539, 0.827, 18.758], [0.751, 5.246, 18.805], [2.015, 2.909, 15.941], [3.349, 6.61, 16.797], [6.514, 8.824, 14.348], [8.587, 1.866, 13.831], [6.122, 10.423, 13.482], [7.333, 8.482, 17.499], [9.876, 1.211, 12.876], [3.898, 8.466, 15.448], [3.037, 0.729, 13.363], [5.706, 4.347, 16.017], [2.241, 6.5, 18.786], [6.426, 3.086, 20.137], [7.06, 3.353, 15.414], [9.634, 9.575, 17.312], [7.933, 5.471, 13.875], [1.556, 0.25, 14.224], [5.934, 5.841, 15.064], [4.962, 7.345, 13.515], [3.007, 0.351, 16.444], [2.884, 2.739, 18.058]]}, "structure_after_r2SCAN": {"cell_angstrom": [10.5, 10.5, 30.0], "elements": "Si O O Si Si Si Si O O Si Si O Si O O O O O O Si O O Si O O O O Si O Si O Si O O O O O O Si O O O Si O Si O Si Si O Si O Si Si O O Si O O O O O O O Si O Si O O O O O O O O O O Hf O O O O O O Hf Hf O Hf Hf Hf Hf O Hf O O Hf Hf Hf O O O O O O Hf Hf O O O O O O O Hf O O Hf O O O O O Hf O Hf O O O O O O O Hf O Hf O Hf Hf O O O Hf O Hf Hf La La O Al Al O O O Al Al O O O O La O O La O O", "tags": "11100111110010101000110110011010100010101011100001110010100110110111010111121121121111111211121121112122112111212211122121112212122112112111221111111111111111111111", "positions_angstrom": [[0.019, 10.374, 13.417], [2.751, 5.811, 9.903], [3.509, 7.886, 11.262], [3.596, 3.694, 6.595], [5.059, 10.08, 8.415], [6.328, 2.755, 12.133], [1.197, 5.382, 12.829], [0.294, 9.385, 12.171], [4.332, 0.182, 14.364], [2.176, 7.118, 10.727], [6.963, 6.134, 8.182], [6.933, 4.547, 8.473], [10.356, 9.042, 10.663], [4.485, 0.013, 5.204], [5.838, 1.295, 12.449], [4.47, 0.942, 7.718], [2.967, 2.45, 13.328], [0.477, 1.61, 7.862], [4.698, 9.013, 7.267], [1.615, 8.083, 7.054], [7.721, 3.099, 12.901], [10.252, 5.86, 9.334], [4.222, 6.594, 6.548], [9.002, 3.699, 10.076], [6.484, 3.043, 10.546], [10.227, 4.294, 7.204], [6.672, 10.283, 8.581], [4.036, 9.457, 11.278], [5.19, 3.86, 12.662], [5.058, 1.201, 6.201], [0.386, 5.486, 14.185], [3.952, 9.093, 5.803], [10.13, 10.344, 9.71], [4.401, 7.62, 5.267], [2.312, 8.982, 5.844], [0.42, 6.954, 6.981], [1.38, 6.8, 12.104], [8.428, 6.353, 7.48], [2.957, 4.221, 9.448], [5.656, 6.439, 7.29], [1.104, 8.129, 10.045], [4.059, 3.789, 8.142], [3.585, 3.628, 12.43], [2.785, 4.94, 13.003], [7.564, 3.385, 9.41], [4.502, 2.638, 5.751], [7.608, 0.792, 7.682], [0.862, 3.185, 7.679], [8.03, 2.126, 8.554], [7.82, 7.126, 10.997], [8.632, 7.414, 15.145], [9.843, 4.932, 10.609], [9.959, 5.845, 7.72], [2.048, 3.235, 6.578], [8.895, 8.312, 10.747], [10.395, 0.1, 8.115], [6.986, 6.92, 9.605], [1.39, 3.783, 9.105], [3.802, 5.15, 5.946], [4.316, 9.779, 9.75], [5.317, 9.328, 12.217], [8.996, 0.065, 7.253], [9.389, 2.484, 15.238], [4.064, 9.95, 15.845], [0.916, 9.347, 7.854], [8.41, 3.388, 16.154], [3.406, 3.464, 10.811], [6.828, 7.046, 12.252], [6.688, 1.162, 6.366], [0.464, 4.463, 11.684], [2.917, 7.122, 7.462], [8.784, 5.846, 11.453], [4.13, 7.785, 18.688], [0.594, 1.014, 20.178], [8.77, 4.94, 15.889], [6.359, 0.262, 24.872], [10.177, 6.458, 15.976], [5.397, 10.077, 16.702], [8.288, 6.038, 23.231], [0.966, 3.836, 20.251], [4.45, 0.916, 18.84], [9.553, 3.998, 22.49], [7.316, 0.692, 18.552], [4.453, 3.103, 18.935], [7.601, 3.955, 19.281], [8.806, 2.403, 20.09], [9.322, 0.745, 18.775], [2.314, 8.274, 19.819], [-0.256, 2.403, 21.491], [4.886, 5.838, 23.741], [6.849, 5.979, 19.27], [5.247, 2.236, 21.965], [1.104, 7.844, 16.123], [3.199, 9.429, 23.699], [8.183, 7.59, 19.13], [9.952, 5.945, 21.929], [7.225, 7.616, 22.525], [2.802, 10.162, 20.655], [3.514, 2.356, 20.752], [0.917, 4.893, 16.878], [6.271, 4.839, 24.715], [0.604, 1.211, 17.497], [-0.009, 7.539, 22.995], [5.119, 9.88, 23.681], [0.783, 9.862, 16.381], [7.449, 0.493, 14.472], [7.032, 2.704, 22.782], [6.346, 8.398, 20.206], [3.942, 4.886, 19.879], [3.444, 7.472, 21.386], [1.61, 2.501, 22.616], [5.95, 3.962, 17.822], [2.363, 0.573, 22.444], [5.684, 7.909, 23.851], [8.684, 7.475, 21.142], [5.892, 9.936, 18.655], [3.795, 4.222, 16.206], [6.004, 0.294, 22.064], [4.244, 4.125, 22.718], [9.113, 9.564, 19.855], [3.132, 6.57, 24.243], [2.552, 4.077, 21.596], [1.675, 9.461, 18.285], [7.908, 9.214, 15.697], [8.167, 9.295, 23.142], [9.511, 0.83, 22.586], [0.66, 7.913, 20.731], [8.523, 2.425, 24.821], [9.207, 5.203, 19.995], [1.459, 5.664, 22.209], [4.079, 1.316, 23.268], [5.07, 6.647, 20.143], [9.63, 6.698, 17.938], [7.801, 0.954, 23.702], [2.943, 10.455, 11.845], [9.834, 9.246, 21.845], [7.925, 4.081, 23.916], [8.664, 3.142, 17.723], [9.842, 9.672, 14.711], [5.845, 6.168, 21.949], [2.082, 7.697, 22.999], [1.077, 9.628, 22.747], [2.272, 0.842, 18.934], [0.405, 5.159, 18.814], [1.823, 2.845, 16.044], [3.106, 6.541, 16.918], [6.337, 8.811, 14.458], [8.488, 1.789, 13.884], [6.006, 10.392, 13.554], [7.244, 8.534, 17.612], [9.713, 1.125, 12.865], [3.701, 8.395, 15.491], [2.947, 0.721, 13.371], [5.555, 4.291, 16.095], [1.838, 6.447, 18.881], [6.092, 3.062, 20.241], [6.911, 3.297, 15.499], [9.395, 9.918, 17.114], [7.743, 5.437, 13.861], [1.434, 0.294, 14.199], [5.746, 5.76, 15.085], [4.834, 7.366, 13.602], [2.799, 0.31, 16.432], [2.614, 2.731, 18.176]]}, "run_times": ["melt and quench of 2 cells with the learned potential PET-MAD, 64 runs (164 atoms): 2,289 to 4,539 s each on 4 vCPUs (AMD EPYC, Intel Xeon).", "r²SCAN relaxation, 128 runs (164 atoms): 127 to 995 s each on 16 vCPUs (AMD EPYC, Intel Xeon).", "HSE06 single point, 4 runs (164 atoms): 463 to 758 s each on 16 vCPUs (AMD EPYC)."]}